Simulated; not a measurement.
{"film": "Mo", "face": "Mo(321)", "precursor": "MoOCl4", "co_reactants": ["HCOOH"], "about": "A calculated cycle of thermal atomic layer deposition (ALD), in growth on one face of the film itself, so it says nothing of nucleation on another material. Its values are calculated, and use a measurement only where they say so. The precursor and the process may never have been tried, and volatility wasn't calculated. * marks an adsorbed species, (g) a gas and (s) a solid. Formulas show which atoms are joined, and no multiple bonds.", "caveat": "In rev-vdW-DF2's tests of this slab with Cl, CO and an adatom, a finer k-mesh than the energies' moved an energy of adsorption by up to 0.02 eV (0.9%), a wider cell (where the site was the same) by 0.010 eV (0.5%), and more held layers by 0.007 eV (0.4%), where the percentages are of those energies' mean size.", "series": ["Thermal ALD on Mo(321) with HCOOH, in which the metal's precursor changes", "Thermal ALD on Mo(321) from MoOCl4, in which the co-reactant changes", "Thermal ALD from MoOCl4 and HCOOH, in which the film or its face changes"], "conditions": "MoOCl4 at 10 Pa for 2 s, then HCOOH at 100 Pa for 10 s, each followed by 5 s in vacuum.", "method": {"slab": "The slab was cut from the crystal at rev-vdW-DF2's lattice (a = 3.149 Å), and is 8.2 Å thick, with its lowest 45% of atoms held. It has narrow (110) terraces, between close-packed steps.", "dft": "Plane-wave PAW DFT in our DFT code. Each adsorbed fragment and each step was calculated alone on a slab about 11 to 14 Å wide. Learned potentials proposed poses and paths, and rev-vdW-DF2 gave the structures and the adsorbates' harmonic vibrations. r²SCAN+rVV10, optB88-vdW and RPBE are single points on those. optB88-vdW is close kin to rev-vdW-DF2, so their agreement shows little. RPBE has no dispersion, and can leave a molecule unbound on those structures, which acts as a false barrier to its landing, so its kinetics means little for bulky precursors.", "network": "The steps were listed by rule: the loss of each ligand, the scissions of small fragments, chosen transfers of H and of ligands, and the ways to volatile products. A step outside that list may be faster. A metal complex or silane that any of our cycles doses is taken only in the pose in which it lands, even where a step makes it on the face. Some have a form that is lower by 0.2 to about 2 eV, so such a step can be far too slow. No step here joins C* to C2*, which can matter. ", "rates": "Harmonic transition-state theory, on the adsorbates' own modes less a saddle's lowest, with those under 50 cm⁻¹ raised to that, and ideal gases with their full entropy. There's no tunnelling, and equivalent paths count once. Diffusion and a molecule's landing in its adsorbed state are assumed to have no barrier. An atom joins or leaves a solid, with no barrier, as a bare adatom. On a flat face a lone one usually lies well above the solid, so the last ligand may leave more easily at a real step or island. A metal atom can also do so with one of the face's O, as at a kink, and in a further run with one halogen. Either can give etching, which may or may not be real. Where DFT's layers of a compound film's own elements, or of Al or Zn, gather into islands, atoms also pass straight between those and the solids, which can speed etching as well as growth, though a step's values are a lone adatom's. Other atoms first have to leave theirs.", "simulation": "Our own mean-field rate equations, with 15 sites a nm² and nothing fitted to measurements, ran from the clean face for up to 100 cycles. Residues can go on building up for thousands, so even a growth that isn't marked as still changing may later fall, or stop. By-products never return, one with a metal, Si or B but no C or H leaves no faster than its vapour pressure in that functional allows (where it isn't also a reactant, and the calculated solids and 100 Pa of O2 can make it up; RPBE's is often many powers of ten above the others', and can give false etching), and the face keeps its structure. In a cycle, residues stay on top and block the face, and a solid that their chemical potentials favour is only noted. The precursor was also run by itself, on the steps that all its cycles on this face share, and once more with its metal's carbides, nitrides, oxides and phosphides free to grow and one atomic layer of the film within reach. Any carbon of its own can also become graphite, with no barrier, in a third such run, and in no other. In those three its own O, and its N except on a nitride, are crowded as its other fragments are. No other solid has a surface of its own, so the model can miss the growth of an oxide that ends a real window. The cycles ended sooner only where they repeated exactly, or were very slow to integrate. Any others are marked as still changing if their deposit varied by over 5% plus 0.005 atoms a nm² in the last 30, unless they swing. A swing's mean can depend on the time steps. Bare foreign adatoms that are under 1e-20 a site name no solid, unless the face also holds islands of them, or bare carbon chains.", "crowding": "A fragment's binding weakens as in DFT's layers of it, or of one with the same two or more atoms other than H, and steeply beyond the densest, which a small cell can make too sharp for a large ligand. Any other, and NH3, is raised by the layer's spreading pressure times its van der Waals footprint, and if it's volatile by at most its binding. Any attraction in DFT's layers is left out, unless single atoms gather into islands. A gas with a calculated vapour pressure counts as volatile above 1e-4 Pa, a sharp switch that can itself start or stop the growth. Only this cycle's own layers lend their curves, so another cycle on this face may crowd the same fragment differently. A molecule that may lie on top of the layer takes almost no room, so one that evaporates slowly can pile up past a layer. A metal complex's saddle is raised as its reactants are, and any other by the mean of its two sides. There are no hydrogen bonds between unlike species, so NH3 and H2O are hindered too much. In 5678 of our rev-vdW-DF2 calculations of a fragment or a saddle in a layer of another, made after this rule was chosen, the mean rise was 0.52 eV, and 0.80 eV by this rule, whose mean error was 0.50 eV (77% of the rises' mean size). 40% of those layers were of O, CO, Cl or F, and 75% on pure metals. A full layer can jam, since a step's products need their whole size in it, which can give a false lack of growth. Growth can be very sensitive to those sizes: making one residue 7% smaller cut one cycle's a hundredfold, and giving fragments that differ only in H their own sizes, in place of one, moved some onsets by over 200 K, in several functionals alike. The model also assumes that H crowds only H, that bare metal atoms crowd only each other, that a co-reactant's own O, N, halogen, Si, B, Al or Zn species crowd only each other (but for O beside a halide or oxide precursor), and that all the rest crowd each other. In DFT's layers those groups do crowd each other. The assumption stands in for a real layer's defects and for reactions on top of it, so the groups' amounts can add up to more than a real face holds. One further run has a single group."}, "checks_against_measurements": ["This model missed our pass mark against published processes (70% of each outcome right, and temperatures within 50 K, better than guessing their median and 75% in order). So did an earlier version, whose cases guided its changes. It ran at its own doses, on flat faces, and is fitted to no case, but wasn't built blind to any. Growth counted, self-limited or not, at any temperature that the paper tried, unless one foreign solid stayed favoured. The figures are rev-vdW-DF2's. Its new cases are too few for a pass. Of 6 processes that grew the metal, it grew it in 3, but all of those are just old cases with one more dose. In 6 that grew an oxide or a nitride, it grew no metal, but nothing else either. For 7 precursors, its temperatures of decomposition were a mean 219 K from the published ones (42% of the absolute temperature; +162 K with its sign), or 120 K (23%; +40 K) if their carbon can become graphite, against 85 K for guessing their median. Many of the published ones are only upper bounds, and one is disputed. On the old cases, which are no test of the changes, it grew the metal in 19 of the 24 that did (RPBE in 4, and rev-vdW-DF2 in 2 if every adsorbate crowds every other), and wrongly in 3 of the 11 that didn't. It was off by 78 K (16%; +58 K) in 18 lowest reported temperatures of growth, against 47 K for guessing, and by 267 K (50%; +255 K) in 8 of decomposition, or 126 K (24%; +37 K) with graphite, against 86 K. Temperatures outside 50 to 650 °C count as those ends, and without graphite 9 of the 15 precursors didn't decompose below 650 °C. Most of the processes that grew the metal burn the ligands of Ru, Rh or Ir, and none confirms the model's growth from a chloride, or of a silicide or an aluminide.", "Against the tabulated enthalpies of 26 whole reactions of 12 precursors (halides, carbonyls and RuO₄), for each molecule of precursor, the mean absolute error was 1.57 eV (47% of the mean size) in rev-vdW-DF2, 1.59 (47%) in r²SCAN+rVV10, 1.94 (57%) in optB88-vdW and 1.76 (52%) in RPBE. Every one was too far uphill in every method, so the methods' spread doesn't show this error. VASP repeated three of them in all but RPBE, and was a further 0.05 to 0.36 eV uphill (2% to 13% of the error). In rev-vdW-DF2, 93 differences between them of over 0.3 eV (5.1 on average) were 15% off, and 95% had the right sign. So rev-vdW-DF2 missed our pass mark (0.5 eV and 15%). For 3 that burn two precursors' ligands, the mean absolute error was 5.53 eV (8.9% of the mean size) in rev-vdW-DF2, 4.46 (7.1%) in r²SCAN+rVV10, 5.67 (9.1%) in optB88-vdW and 4.88 (7.8%) in RPBE. So rev-vdW-DF2 missed our pass mark (the same).", "Against 15 barriers of small molecules on Ru, Rh, Ir and NiAl, derived from measurements (three are those of functionals that match molecular beams, one of them RPBE), the mean absolute error was 0.41 eV (46% of the mean size) in rev-vdW-DF2, 0.50 (55%) in r²SCAN+rVV10, 0.35 (39%) in optB88-vdW and 0.16 (18%) in RPBE. On average rev-vdW-DF2 put the 7 from the gas 0.56 eV (77%) too low, the 5 splittings on the surface 0.29 eV (31%) too low and the 3 recombinations 0.28 eV (22%) too high. In rev-vdW-DF2, 29 differences between them of over 0.2 eV (0.87 on average) were 58% off, and 86% had the right sign. So rev-vdW-DF2 missed our pass mark (0.2 eV and 25%, with differences under 50% off and 85% right in sign). RPBE met it. Trends between faces are barely tested. No measured case had a halogen, a precursor or a large ligand, or was on Mo or a silicide.", "Against 9 binding energies of H, O and small molecules on Ru, Rh and Ir, derived from measurements, the mean absolute error was 0.33 eV (29% of the mean size) in rev-vdW-DF2, 0.49 (43%) in r²SCAN+rVV10, 0.33 (29%) in optB88-vdW and 0.29 (25%) in RPBE. In rev-vdW-DF2, all of them were too strong. RPBE's error is mostly that of NH₃ and two alkanes, which it binds too weakly or not at all. In rev-vdW-DF2, 7 differences between them of over 0.2 eV (0.61 on average) were 25% off, and 100% had the right sign. So rev-vdW-DF2 missed our pass mark (0.2 eV and 25%, with differences under 50% off and 85% right in sign). Trends between faces are barely tested. No measured case had a halogen, a precursor or a large ligand, or was on Mo or a compound."], "this_network": {"fragments": 58, "steps": {"with a saddle": 103, "with no saddle on their lowest proposed path": 8, "with an estimated top": 5, "dropped, since a fragment of theirs falls apart by itself": 2}, "layers": 12}, "how_steps_are_given": "Each functional's list is the reaction energy and the barrier (electronic, in eV), and log10 of the rate constant per second at 200, 300 and 400 °C. All are for the bare face, and count from reactants that lie apart, so crowding changes them. A rate is the constant times each reactant's coverage, and a landing's is for one site at its dose's pressure. The bonds and the prefactor are rev-vdW-DF2's, and the prefactor goes with the electronic barrier at 300 °C. The lists of fastest steps rank only scissions, chosen transfers and desorption, and not additions or most other reverse steps, which may be faster.", "cycle": {"simulation": "rev-vdW-DF2's at 400 °C", "outcome": "no growth of Mo, with solid MoO2 favoured", "route": "A closed route for one unit of film, which doesn't run at any useful rate. It's pieced together from the commonest steps in any of that simulation's cycles, with a preference for taking up a co-reactant and for ordinary by-products.", "net": {"reaction": "MoOCl4(g) + 2 HCOOH(g) → Mo(s) + 2 CO2(g) + 1/2 O2(g) + 4 HCl(g)", "electronic energy, and free energy at 200, 300 and 400 °C with each gas at 1 bar, in eV": {"rev-vdW-DF2": [3.25, 0.74, 0.3, -0.14], "r²SCAN+rVV10": [3.31, 0.81, 0.36, -0.08], "optB88-vdW": [3.47, 0.96, 0.52, 0.08], "RPBE": [2.81, 0.3, -0.14, -0.59]}, "agreement": "The functionals disagree on the sign at 300 °C, where they differ by up to 0.66 eV, or 200% of its mean size.", "by_other_methods": {"about": "Enthalpy at 298 K, partly from measurement. The gases and the solid's free atoms are in each method, in Gaussians, with rev-vdW-DF2's vibrations. The atoms condense by their elements' measured enthalpies of sublimation (CRC Handbook, 2000), and a compound forms from its elements in rev-vdW-DF2. It has no spin–orbit coupling, whose lowering of a heavy atom would put deposition further downhill. No rate or simulation uses it. Against the tabulated enthalpies of 12 reductions of gaseous halides and oxides by H₂, the mean absolute error was 0.46 eV (20% of the mean size) in ωB97M-V, 0.55 (23%) in ωB97M(2) and 0.35 (15%) in CCSD(T). So ωB97M-V missed our pass mark (0.5 eV and 15%). On the 26 reactions by which the slabs' methods were checked, the mean absolute error was 0.72 eV (21% of the mean size) in ωB97M-V, 0.85 (25%) in ωB97M(2) and 0.32 (9.4%) in CCSD(T). On the 3 that burn ligands, the mean absolute error was 1.68 eV (2.7% of the mean size) in ωB97M-V, 1.68 (2.7%) in ωB97M(2) and 0.32 (2.1%) in CCSD(T) (on the 1 that gave a value). No scored case had Rh or Ir.", "enthalpy_at_25_°C_eV": {"CCSD(T)": 1.36, "ωB97M-V": 1.05, "ωB97M(2)": 1.76}}}, "doses": [{"dose": "MoOCl4", "sum": "MoOCl4(g) + 4 H* → Mo(s) + 4 HCl(g) + O*", "steps": [{"step": "MoOCl4(g) → MoOCl4*", "rev-vdW-DF2": [-6.87, 0.0, 3.7, 3.7, 3.6], "r²SCAN+rVV10": [-7.59, 0.0, 3.7, 3.7, 3.6], "optB88-vdW": [-6.79, 0.0, 3.7, 3.7, 3.6], "RPBE": [-4.65, 0.0, 3.7, 3.7, 3.6]}, {"step": "MoOCl4* → MoOCl3* + Cl*, with no saddle by assumption", "note": "Many starts of MoOCl4* fell apart as they relaxed on the learned potential PET-MAD, so the simulation lets it split and rejoin with no saddle, beside any path that has one. DFT didn't test that.", "reaction_energy_eV": {"rev-vdW-DF2": -1.63, "r²SCAN+rVV10": -1.78, "optB88-vdW": -1.64, "RPBE": -1.75}}, {"step": "MoOCl3* → MoOCl* + 2 Cl*, with no saddle by assumption", "note": "Many starts of MoOCl3* fell apart as they relaxed on the learned potential PET-MAD, so the simulation lets it split and rejoin with no saddle, beside any path that has one. DFT didn't test that.", "reaction_energy_eV": {"rev-vdW-DF2": -1.45, "r²SCAN+rVV10": -1.51, "optB88-vdW": -1.47, "RPBE": -1.83}}, {"step": "MoOCl* → MoO* + Cl*", "rev-vdW-DF2": [-0.42, 0.11, 11.3, 11.5, 11.7], "r²SCAN+rVV10": [-0.52, 0.06, 11.9, 12.0, 12.0], "optB88-vdW": [-0.42, 0.13, 11.1, 11.4, 11.5], "RPBE": [-0.53, 0.13, 11.1, 11.3, 11.5], "bonds_at_the_saddle": "Mo–Cl 2.94 Å", "log10_prefactor": 12.5}, {"step": "MoO* → Mo(s) + O*, as at a kink, with no saddle by assumption", "reaction_energy_eV": {"rev-vdW-DF2": -0.34, "r²SCAN+rVV10": -0.37, "optB88-vdW": -0.3, "RPBE": -0.28}}, {"step": "H* + O* → OH*", "times": "4", "rev-vdW-DF2": [0.78, 1.6, -3.4, -0.5, 1.6], "r²SCAN+rVV10": [0.85, 1.74, -5.0, -1.8, 0.5], "optB88-vdW": [0.78, 1.66, -4.1, -1.1, 1.1], "RPBE": [0.66, 1.68, -4.3, -1.2, 1.0], "bonds_at_the_saddle": "O–H 1.29 Å", "log10_prefactor": 13.6}, {"step": "Cl* + OH* → HCl* + O*", "times": "4", "note": "Its lowest proposed path had no saddle. Any further barrier is the height of a pose on that path over the lowest one.", "rev-vdW-DF2": [1.99, 1.99, -6.7, -3.0, -0.5], "r²SCAN+rVV10": [2.15, 2.15, -8.3, -4.4, -1.6], "optB88-vdW": [2.03, 2.03, -7.1, -3.4, -0.8], "RPBE": [2.13, 2.13, -8.1, -4.2, -1.4], "log10_prefactor": 14.5}, {"step": "HCl* → HCl(g)", "times": "4", "rev-vdW-DF2": [0.41, 0.41, 10.5, 11.2, 11.6], "r²SCAN+rVV10": [0.52, 0.52, 9.4, 10.2, 10.8], "optB88-vdW": [0.41, 0.41, 10.5, 11.2, 11.6], "RPBE": [-0.03, 0.0, 13.0, 13.1, 13.1], "log10_prefactor": 14.8}]}, {"dose": "HCOOH", "sum": "2 HCOOH(g) + O* → 2 CO2(g) + 1/2 O2(g) + 4 H*", "steps": [{"step": "HCOOH(g) → HCOOH*", "times": "2", "rev-vdW-DF2": [-1.76, 0.0, 5.1, 5.0, 5.0], "r²SCAN+rVV10": [-2.05, 0.0, 5.1, 5.0, 5.0], "optB88-vdW": [-1.76, 0.0, 5.1, 5.0, 5.0], "RPBE": [-1.07, 0.0, 5.1, 5.0, 5.0]}, {"step": "HCOOH* → COOH* + H*", "times": "2", "rev-vdW-DF2": [-0.6, 0.31, 10.7, 11.1, 11.4], "r²SCAN+rVV10": [-0.69, 0.3, 10.9, 11.2, 11.5], "optB88-vdW": [-0.58, 0.37, 10.1, 10.6, 10.9], "RPBE": [-0.54, 0.45, 9.2, 9.9, 10.3], "bonds_at_the_saddle": "C–H 1.41 Å", "log10_prefactor": 13.8}, {"step": "COOH* → CO2* + H*", "times": "2", "rev-vdW-DF2": [-1.23, 0.57, 8.4, 9.1, 9.6], "r²SCAN+rVV10": [-1.33, 0.66, 7.5, 8.4, 9.0], "optB88-vdW": [-1.24, 0.63, 7.7, 8.6, 9.2], "RPBE": [-0.97, 0.83, 5.7, 6.9, 7.7], "bonds_at_the_saddle": "O–H 1.24 Å", "log10_prefactor": 14.1}, {"step": "CO2* → CO2(g)", "times": "2", "rev-vdW-DF2": [2.07, 2.07, -5.6, -1.8, 0.9], "r²SCAN+rVV10": [2.34, 2.34, -8.4, -4.1, -1.1], "optB88-vdW": [2.05, 2.05, -5.3, -1.5, 1.1], "RPBE": [1.08, 1.08, 5.0, 7.0, 8.3], "log10_prefactor": 16.5}, {"step": "2 O* → O2*, with no saddle by assumption", "times": "1/2", "note": "Many starts of O2* fell apart as they relaxed on the learned potential PET-MAD, so the simulation lets it split and rejoin with no saddle, beside any path that has one. DFT didn't test that.", "reaction_energy_eV": {"rev-vdW-DF2": 4.68, "r²SCAN+rVV10": 4.94, "optB88-vdW": 4.68, "RPBE": 4.44}}, {"step": "O2* → O2(g)", "times": "1/2", "rev-vdW-DF2": [3.82, 3.82, -23.7, -16.7, -11.8], "r²SCAN+rVV10": [3.92, 3.92, -24.7, -17.6, -12.6], "optB88-vdW": [3.86, 3.86, -24.1, -17.1, -12.1], "RPBE": [3.13, 3.13, -16.4, -10.7, -6.7], "log10_prefactor": 16.9}]}]}, "competing_reactions": {"fastest_steps_of_each_reactant_and_ligand": {"MoOCl4*": [{"step": "MoOCl4* → MoOCl3* + Cl*", "note": "In DFT further bonds parted beyond its top.", "rev-vdW-DF2": [-1.63, 0.08, 12.0, 12.1, 12.2], "r²SCAN+rVV10": [-1.78, 0.06, 12.2, 12.3, 12.4], "optB88-vdW": [-1.64, 0.08, 12.0, 12.1, 12.2], "RPBE": [-1.75, 0.05, 12.2, 12.3, 12.4], "bonds_at_the_saddle": "Mo–Cl 2.98 Å", "log10_prefactor": 12.8}, {"step": "MoOCl4* → MoCl4* + O*", "note": "Its top isn't a converged saddle, but is held where a learned potential's was. In DFT further bonds parted beyond its top.", "rev-vdW-DF2": [-0.59, 0.28, 9.6, 10.1, 10.5], "r²SCAN+rVV10": [-0.71, 0.32, 9.2, 9.8, 10.2], "optB88-vdW": [-0.64, 0.26, 9.8, 10.2, 10.6], "RPBE": [-0.64, 0.18, 10.7, 11.0, 11.2], "log10_prefactor": 12.6}, {"step": "MoOCl4* → MoOCl4(g)", "rev-vdW-DF2": [6.87, 6.87, -54.7, -42.1, -33.3], "r²SCAN+rVV10": [7.59, 7.59, -62.4, -48.5, -38.7], "optB88-vdW": [6.79, 6.79, -53.9, -41.4, -32.7], "RPBE": [4.65, 4.65, -31.1, -22.6, -16.7], "log10_prefactor": 18.3}], "HCOOH*": [{"step": "HCOOH* + O* → HCOO* + OH*", "rev-vdW-DF2": [-0.62, 0.16, 11.6, 11.7, 11.7], "r²SCAN+rVV10": [-0.64, 0.24, 10.7, 10.9, 11.1], "optB88-vdW": [-0.71, 0.17, 11.4, 11.6, 11.6], "RPBE": [-0.82, 0.4, 9.0, 9.6, 9.9], "bonds_at_the_saddle": "O–H 1.26 Å, H–O 1.20 Å", "log10_prefactor": 13.1}, {"step": "HCOOH* → HCO* + OH*", "rev-vdW-DF2": [-1.83, 0.24, 10.8, 11.1, 11.4], "r²SCAN+rVV10": [-1.98, 0.25, 10.7, 11.0, 11.3], "optB88-vdW": [-1.85, 0.22, 11.0, 11.3, 11.6], "RPBE": [-1.63, 0.52, 7.7, 8.6, 9.3], "bonds_at_the_saddle": "C–O 1.73 Å", "log10_prefactor": 13.2}, {"step": "HCOOH* → COOH* + H*", "values": "as above"}, {"step": "HCOOH* → HCOOH(g)", "rev-vdW-DF2": [1.76, 1.76, -1.1, 2.1, 4.2], "r²SCAN+rVV10": [2.05, 2.05, -4.2, -0.5, 2.1], "optB88-vdW": [1.76, 1.76, -1.1, 2.1, 4.2], "RPBE": [1.07, 1.07, 6.3, 8.2, 9.5], "log10_prefactor": 17.5}]}, "the_precursor_alone": {"about": "One dose and purge of the precursor on the clean face at 400 °C, in rev-vdW-DF2's simulation.", "gases_given_off_less_taken_up_per_nm2": {"MoOCl4(g)": -270, "MoOCl3(g)": 250, "Cl2(g)": 130, "MoCl4(g)": 17, "MoO2Cl2(g)": 0.084}, "left_on_each_nm2": {"O*": 19}, "doubt": "For its gases to leave at 400 °C, the model's crowding has to weaken their binding: MoOCl3's by at least 3.7 eV, Cl2's by at least 4.3 eV and MoCl4's by at least 3.4 eV. On a real face they may stay, or react in another way.", "one_of_its_routes": "MoOCl4(g) → MoOCl3(g) + 1/2 Cl2(g)", "steps": [{"step": "MoOCl4(g) → MoOCl4*", "values": "as above"}, {"step": "MoOCl4* → MoOCl3* + Cl*, with no saddle by assumption", "values": "as above"}, {"step": "MoOCl3* → MoOCl3(g)", "rev-vdW-DF2": [6.45, 6.45, -48.6, -36.8, -28.6], "r²SCAN+rVV10": [6.96, 6.96, -54.1, -41.3, -32.4], "optB88-vdW": [6.35, 6.35, -47.6, -36.0, -27.8], "RPBE": [4.37, 4.37, -26.4, -18.5, -13.0], "log10_prefactor": 19.9}, {"step": "2 Cl* → Cl2(g)", "times": "1/2", "note": "No minimum was found for Cl2*, whose pieces stand for it.", "rev-vdW-DF2": [6.57, 6.57, -53.7, -41.7, -33.2], "r²SCAN+rVV10": [7.18, 7.18, -60.2, -47.0, -37.8], "optB88-vdW": [6.62, 6.62, -54.3, -42.1, -33.6], "RPBE": [5.96, 5.96, -47.2, -36.3, -28.6], "log10_prefactor": 16.1}]}, "by_thermodynamics": {"about": "Each reactant's most favourable overall reaction by itself or with the film, whatever its rate, among the calculated solids and this network's gases, by rev-vdW-DF2's free energy at 300 °C.", "MoOCl4": {"reaction": "3/2 Mo(s) + MoOCl4(g) → 2 MoCl2(s) + 1/2 MoO2(s)", "electronic energy, and free energy at 200, 300 and 400 °C with each gas at 1 bar, in eV": {"rev-vdW-DF2": [-2.94, -1.76, -1.53, -1.3], "r²SCAN+rVV10": [-3.42, -2.24, -2.01, -1.78], "optB88-vdW": [-3.24, -2.06, -1.83, -1.6], "RPBE": [-1.34, -0.16, 0.08, 0.31]}, "agreement": "The functionals disagree on the sign at 300 °C, where they differ by up to 2.09 eV, or 153% of its mean size."}, "HCOOH": {"reaction": "3 Mo(s) + HCOOH(g) → Mo2C(s) + MoO2(s) + H2(g)", "electronic energy, and free energy at 200, 300 and 400 °C with each gas at 1 bar, in eV": {"rev-vdW-DF2": [-2.92, -2.76, -2.68, -2.61], "r²SCAN+rVV10": [-3.05, -2.89, -2.81, -2.74], "optB88-vdW": [-3.18, -3.03, -2.95, -2.87], "RPBE": [-1.71, -1.56, -1.48, -1.4]}, "agreement": "The functionals agree on the sign at 300 °C, where they differ by up to 1.47 eV, or 59% of its mean size."}}, "decomposition_in_the_gas": {"method": "Single points in Gaussian bases in our DFT code, on PBE0-D3(BJ) structures, for the single steps that a search with the learned potential OrbMol-v2 found likeliest. Saddles have transition-state theory's rates, and bonds that break without one a ceiling, from rejoining at every collision. The rates are for 10 Pa of the vapour in 100 Pa of N2, and are forward ones alone, so less is lost where the products rejoin. Surfaces, chains and routes of several steps aren't counted, and can be far faster. Against 5 measured rates of silanes' and aluminium alkyls' eliminations at high pressure, the rates were off by a mean factor of 18.1 in ωB97M-V, 19.8 in PBE0-D3(BJ) and 86.0 in r²SCAN-D4. As free-energy barriers, in ωB97M-V, 8 differences between them of over 0.2 eV (0.68 on average) were 29% off, and 100% had the right sign. So ωB97M-V missed our pass mark (tenfold, with differences under 50% off and 85% right in sign). No transition metal's rate was checked, nor the slowing at low pressure. These rates aren't in the simulation.", "MoOCl4": {"fastest_at_400_°C": "MoOCl4 → MoOCl3 + Cl", "log10 of a ceiling on the calculated channels' forward rate per second at 200, 300 and 400 °C": {"ωB97M-V": [-3.8, -0.9, 1.0], "PBE0-D3(BJ)": [-5.6, -2.3, -0.1], "r²SCAN-D4": [-8.2, -4.3, -1.8], "ωB97M(2)": [-5.7, -2.4, -0.2], "CCSD(T)": [-4.7, -1.6, 0.4]}}, "HCOOH": {"fastest_at_400_°C": "HCOOH → H2O + CO", "log10 of the calculated channels' forward rate per second at 200, 300 and 400 °C": {"ωB97M-V": [-18.4, -13.1, -9.4], "PBE0-D3(BJ)": [-18.0, -12.8, -9.1], "r²SCAN-D4": [-16.7, -11.7, -8.2], "ωB97M(2)": [-18.3, -13.0, -9.3], "CCSD(T)": [-18.4, -13.1, -9.3]}}}}, "simulated_growth": {"about": "Simulated every 25 °C. Growth is the metal's atoms a nm² in the last cycle, and counts from 0.15. It's unlimited, as in chemical vapour deposition, if it's over 30 or if a dose of the precursor by itself still deposits over a quarter as much after 200 to 1,900 s of it, on the shared steps, which lack any traps or routes that this cycle's add. That deposit may then still be changing, by tenfold or more. What one reactant deposits otherwise is named at about that share, and etching is a net loss of the metal. Such rates assume an endless supply of gas. Self-limited growth needn't be saturated, since the cycle may clear the residues that stop a reactant by itself. A window is where growth is self-limited, the metal's share of the deposit is within 9 at.% of the film's, the precursor doesn't go on depositing with its residues, and no foreign solid is named. One is named only if it's favoured at the end of every dose (in unlimited growth, of the precursor's), among the elements and the incomplete set of compounds, nearly all binary, that were calculated. The face also has to hold over one atom a nm² of each of its foreign elements, even if only in whole ligands, so a solid may be favoured within a window too. Of several, the one that gains most for each of its atoms is named, though another may be more stable. All four functionals put every checked deposition from a halide, a carbonyl or RuO4 too far uphill, by about half of its enthalpy's mean size, so a lack of growth, or etching, may be false even where they agree.", "doubt": "In the model all sites are alike, and each fragment and top has the best place that was found, so on this face every site can act as the step's edge, and the terraces have no paths of their own. Up to 400 °C the film is etched as MoOCl3 in only some functionals (225 to 400 °C in RPBE), so that may be their error. Up to 400 °C the film is etched as MoO2Cl2 in only some functionals (200 °C in RPBE), so that may be their error. Near or below the simulated amounts of O*, DFT's layers rebuild the face or react, so their saturation is unsure, and a real face may go on reacting.", "rev-vdW-DF2": {"outcomes": {"50 to 100 °C": "no growth of Mo, with solid MoCl2 favoured", "125 to 625 °C": "no growth of Mo, with solid MoO2 favoured", "650 °C": "etching"}, "°C": [100, 150, 200, 250, 300, 350, 400], "Mo in a cycle": [0, 0, 0, 0, 0, 0, 0], "Mo from the precursor alone": [0, 0, 0, 0, 0, 0, 0], "at_400_°C_where_the_cycles_give_no_growth": {"left_on_each_nm2": {"O*": 22}}}, "r²SCAN+rVV10": {"outcomes": {"50 to 650 °C": "no growth of Mo, with solid MoO2 favoured"}, "°C": [100, 150, 200, 250, 300, 350, 400], "Mo in a cycle": [0, 0, 0, 0, 0, 0, 0], "Mo from the precursor alone": [0, 0, 0, 0, 0, 0, 0], "at_400_°C_where_the_cycles_give_no_growth": {"left_on_each_nm2": {"O*": 22}}}, "optB88-vdW": {"outcomes": {"50 to 75 °C": "no growth of Mo, with solid MoCl2 favoured", "100 to 600 °C": "no growth of Mo, with solid MoO2 favoured", "625 to 650 °C": "etching"}, "°C": [100, 150, 200, 250, 300, 350, 400], "Mo in a cycle": [0, 0, 0, 0, 0, 0, 0], "Mo from the precursor alone": [0, 0, 0, 0, 0, 0, 0], "at_400_°C_where_the_cycles_give_no_growth": {"left_on_each_nm2": {"O*": 22}}}, "RPBE": {"outcomes": {"50 to 125 °C": "no growth of Mo, with solid MoCl2 favoured", "150 to 175 °C": "no growth of Mo, with solid Mo4O11 favoured", "200 to 650 °C": "etching"}, "°C": [100, 150, 200, 250, 300, 350, 400], "Mo in a cycle": [0, 0, -1.4, -2.5, -3.9, -33000, -32000], "Mo from the precursor alone": [0, 0, 0, 0, 0, -33000, -32000], "at_175_°C_where_the_cycles_give_no_growth": {"left_on_each_nm2": {"O*": 16}}}, "rev-vdW-DF2, if every adsorbate crowds every other": {"50 to 100 °C": "no growth of Mo, with solid MoCl2 favoured", "125 to 650 °C": "no growth of Mo, with solid MoO2 favoured"}, "rev-vdW-DF2, if a metal atom can join or leave the film with one halogen, as at a kink": {"50 to 100 °C": "no growth of Mo, with solid MoCl2 favoured", "125 to 625 °C": "no growth of Mo, with solid MoO2 favoured", "650 °C": "etching"}}, "one_simulated_cycle": {"about": "Cycle 100 of rev-vdW-DF2's simulation at 400 °C, on each nm². Only the largest amounts are given.", "doses": [{"dose": "MoOCl4", "gases_given_off_less_taken_up": {}, "left_after_its_purge": {"O*": 22}}, {"dose": "HCOOH", "gases_given_off_less_taken_up": {}, "left_after_its_purge": {"O*": 22}}]}, "simulated_window_up_to_400_°C": {"rev-vdW-DF2": "none", "r²SCAN+rVV10": "none", "optB88-vdW": "none", "RPBE": "none", "agreement": "No functional has one.", "rev-vdW-DF2, if every adsorbate crowds every other": "none", "rev-vdW-DF2, if a metal atom can join or leave the film with one halogen, as at a kink": "none"}}